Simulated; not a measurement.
{"formula": "Ac3CmZr4O14", "space_group": "R-3m", "property": "relaxed structure and formation energy", "method": {"name": "r²SCAN", "program": "dft", "known_error": "On compounds of Pa to Cm in our tests, with or without rVV10, it missed over 50 measured formation enthalpies by 0.07 to 0.08 eV per atom and 147 volumes by 2.2% on average."}, "notes": ["DFT took every step of the relaxation. No distortion of lower symmetry was looked for, except any that an order of spins or orbitals brings, so the crystal may be unstable against one.", "The values with spin–orbit coupling rest on a further run, with no atom moved and the spins started along c. All the others leave it out. With Pa to Cm we haven't tested the coupling's effect on the formation energy against measurement, and it can differ much between functionals and between programs.", "The hull is built from a list of measured and predicted phases of these elements, in the same method. Most of those were relaxed by a learned potential and then loosely by DFT, which in a few left the potential's cell as it was.", "In our tests the cohesive energies of 22 transition metals missed by 0.4 eV per atom on average, and a compound carries its elements' errors in proportion.", "In our tests the cohesive energies of Th to Cm missed by up to 1 eV per atom.", "The density takes Cm's mass number as 247.", "A label such as Zr1 counts that element's sites, in the structure's order.", "Our list of phases has no other structure of this formula, so none was compared.", "Nearly all the compounds of Cm from which the hull is built are copies of like elements' compounds, so a missing competing phase is likelier than usual.", "The gap in r²SCAN is typically 20 to 30% too narrow, by our tests.", "With spin–orbit coupling a gap in r²SCAN is usually too narrow, so it needn't be nearer the real one than the gap without.", "r²SCAN can choose the wrong magnetic order, or give one to a crystal that really has none."], "caution": "Some of these results are doubtful; see the notes after them.", "structure": {"cell": {"a": 7.728, "c": 18.924}, "sites": [["Ac", "9d", 0.5, 0, 0.5], ["Cm", "3a", 0, 0, 0], ["Zr", "3b", 0, 0, 0.5], ["Zr", "9e", 0.5, 0, 0], ["O", "6c", 0, 0, 0.1191], ["O", "18h", 0.1358, 0.8642, 0.4429], ["O", "18h", 0.1371, 0.8629, 0.6921]], "relaxed_in": "r²SCAN", "before_relaxation": {"source": "a guess, made by putting other elements into another crystal's structure, with its cell estimated from like compounds, by learned potentials and a fit to DFT's volumes", "space_group": "R-3m", "cell": {"a": 7.723, "c": 18.927}, "sites": [["Ac", "9d", 0.5, 0, 0.5], ["Cm", "3a", 0, 0, 0], ["Zr", "3b", 0, 0, 0.5], ["Zr", "9e", 0.5, 0, 0], ["O", "6c", 0, 0, 0.1202], ["O", "18h", 0.136, 0.864, 0.443], ["O", "18h", 0.1372, 0.8628, 0.6921]]}}, "values": {"formation_energy_eV_per_atom": -3.742, "energy_above_hull_meV_per_atom": 2, "cohesive_energy_eV_per_atom": 7.24, "band_gap_eV": 3.71, "gap_is_direct": false, "least_direct_gap_eV": 3.78, "density_g_per_cm3": 7.72, "volume_Å3_per_atom": 14.83, "magnetic_order": "ferromagnetic", "kind_of_order_is_decided_in_this_method": false, "net_moment_μB_per_formula_unit": 7.0, "formation_energy_with_spin_orbit_eV_per_atom": -3.737, "band_gap_with_spin_orbit_eV": 3.41, "dimensions_of_bonding": 3, "is_polar": false, "nearest_neighbours_Å": {"Zr–O": 2.11, "Cm–O": 2.25, "Ac–O": 2.41}, "neighbours": {"Ac": "8 O (2 at 2.41, 4 at 2.69 and 2 at 2.70 Å)", "Cm": "8 O (2 at 2.25 and 6 at 2.67 Å, the nearest two 180° apart)", "Zr1 and Zr2": "6 O at 2.11 to 2.12 Å [ZrO₆ octahedron, angles 83 to 97°]", "O1": "1 Cm at 2.25 Å and 3 Ac at 2.41 Å", "O2": "2 Zr at 2.11 Å (132° apart) and 2 Ac at 2.69 Å", "O3": "2 Zr at 2.12 Å (132° apart), 1 Cm at 2.67 Å and 1 Ac at 2.70 Å"}, "shortest_distances_of_other_pairs_Å": {"Ac–Cm": 3.86, "Ac–Zr": 3.86, "Zr–Zr": 3.86, "Ac–Ac": 3.86, "Cm–Zr": 3.86}, "lowest_mixture_of_other_formulas": [{"formula": "Ac2Zr2O7", "space_group": "Fd-3m", "share_of_atoms": 0.75, "formation_energy_eV_per_atom": -3.772, "structure_is_by_analogy": true}, {"formula": "Cm2Zr2O7", "space_group": "Fd-3m", "share_of_atoms": 0.25, "formation_energy_eV_per_atom": -3.662, "structure_is_by_analogy": true}], "energy_above_that_mixture_meV_per_atom": 2}, "notes_on_the_results": {"notes": ["Another state ties with parallel spins, which are shown by convention.", "Through its 8 O, Ac shares edges with 4 Ac, 2 Cm and 6 Zr. Through its 8 O, Cm shares edges with 6 Ac and 6 Zr. Through its 6 O, Zr1 shares edges with 6 Ac, and corners with 6 Zr (Zr–O–Zr 132°). Through its 6 O, Zr2 shares edges with 4 Ac and 2 Cm, and corners with 6 Zr (Zr–O–Zr 132°).", "The formation energy is relative to fcc Ac, antiferromagnetic distorted double hcp Cm, ω-Zr (lower in r²SCAN than its usual form) and O₂ molecules.", "The relaxed crystal is itself among the listed phases, one built by analogy with a form of La₃NdZr₄O₁₄.", "Actinium and curium have no stable isotopes, so this crystal is radioactive.", "The magnetic order is undecided, since the lowest states are too close to rank with confidence. The spins lie 7.7 Å or more apart and hardly couple, so they would be paramagnetic at all but the lowest temperatures.", "The gap depends on the order: in r²SCAN and on the same k-points, another state, with opposed spins and no net moment, has a gap that is 0.06 eV wider.", "The band gap is indirect, from a point near k = (0.38, 0.25, 0.5) to Γ. Both edges of the gap belong to the majority spin. The least direct gap within one spin lies at Γ. Here k is in the reciprocal axes of the conventional cell."]}, "run_times": {"relaxation_and_ground_state": ["r²SCAN single point, 4 runs (22 atoms, spin-polarised): from 26 s (3×3×3 k-mesh, light settings) to 67 s (4×4×4 k-mesh, light settings) on 4 vCPUs (Intel Xeon), summing to 2.9 min.", "r²SCAN single point, 6 runs (spin-polarised): from 11 s (44 atoms, 25 k-points, light settings) to 2.4 min (44 atoms, 64 k-points) on 16 vCPUs, summing to 5.3 min.", "r²SCAN relaxation (22 atoms, 3×3×3 k-mesh, spin-polarised, 5 steps): 37 s on 16 vCPUs (Intel Xeon).", "r²SCAN single point with band energies, 3 runs (22 atoms, spin-polarised): from 21 s (3×3×3 k-mesh, bands at 12 k-points) to 44 s (128 k-points, bands at 17 k-points) on 16 vCPUs (Intel Xeon), summing to 1.8 min.", "r²SCAN+SOC single point with band energies, 2 runs (22 atoms, 3×3×3 k-mesh): 2.3 min (bands at 12 k-points) and 9.4 min (with a search for the band edges over many further k-points) on 16 vCPUs (Intel Xeon).", "Together these used 5.4 vCPU-hours."]}}